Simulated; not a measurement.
{"formula": "NaVS2", "space_group": "R-3m", "property": "dielectric response", "method": {"name": "r²SCAN+U (U = 1 eV on V) finite displacements for the vibrations and the Born charges, by forces and Berry phases, and HSE06 perturbation theory for the electronic permittivity, at 0 K, in its magnetic order", "program": "dft", "known_error": "In our tests of this method on magnetic insulators in which HSE06 gave a value, most of them with a U, the electronic permittivity was typically 5% from the measured one (12 crystals, whose mean errors reached 10%), and the static one typically 7% (15, many measured at room temperature, whose mean errors reached 21%)."}, "notes": ["Perturbation theory here doesn't take r²SCAN with spin, so the electronic permittivity is HSE06's, on the same structure.", "HSE06, or a U, can also open a gap in a crystal that is really a metal, and an insulator's response then doesn't apply to it.", "The indices and the reflectance, at normal incidence, hold well below the gap and above the vibrations, and the polarisability is by Clausius and Mossotti's relation. A single permittivity is a mean over directions, and the single index and the reflectance follow from the mean electronic permittivity. The principal indices are listed lowest first, and the birefringence is their spread.", "Tensors have x along a and y in the plane of a and b.", "The listed frequencies are harmonic, at Γ and transverse, with each degenerate set given once. Stability away from Γ wasn't calculated.", "The static permittivity is for a cell that keeps its shape, so it leaves out any part from a piezoelectric strain.", "The remaining notes are on the crystal's structure and ground state.", "Without a U, r²SCAN can turn an insulating sulfide or selenide with moments into a metal, as r²SCAN did GaV₄S₈ in our tests, though most such metals had no gap in HSE06 either.", "r²SCAN can give a metal moments that are too large, or that the real one lacks, and can choose the wrong order."], "caution": "Some of these results are doubtful; see the notes after them.", "values": {"static_permittivity": 12.2, "electronic_permittivity": 6.22, "ionic_permittivity": 6.02, "refractive_index": 2.49, "principal_refractive_indices": [2.107, 2.627, 2.704], "birefringence": 0.598, "reflectance_below_the_gap": 0.183, "electronic_polarisability_Å3_per_formula_unit": 11.1, "static_permittivity_tensor": [[8.07, 0, -1.07], [0, 16.1, 0], [-1.07, 0, 12.6]], "electronic_permittivity_tensor": [[4.53, 0, -0.47], [0, 7.31, 0], [-0.47, 0, 6.81]], "born_charges_e": [{"site": "Na", "mean": 1.27, "tensor": [[1.75, 0, 0.11], [0, 1.02, 0], [0.04, 0, 1.04]]}, {"site": "V1", "mean": 2.85, "tensor": [[1.27, 0, -0.35], [0, 4.62, 0], [-0.23, 0, 2.66]]}, {"site": "V2", "mean": 2.95, "tensor": [[1.08, 0, -0.58], [0, 3.93, 0], [-0.73, 0, 3.82]]}, {"site": "S1", "mean": -2.11, "tensor": [[-1.37, 0, 0.21], [0, -2.67, 0], [0.24, 0, -2.3]]}, {"site": "S2", "mean": -2.06, "tensor": [[-1.56, 0, 0.15], [0, -2.64, 0], [0.2, 0, -1.99]]}], "infrared_active_frequencies_cm-1": [146, 148, 156, 157, 207, 215, 247, 263, 265, 275, 327, 339], "permittivity_that_each_adds": [0.0, 0.13, 0.24, 0.0, 0.82, 0.44, 0.23, 2.44, 1.38, 0.01, 0.11, 0.21], "other_optical_frequencies_cm-1": [136, 168, 188, 233, 236, 237, 243, 313, 314], "highest_polar_longitudinal_frequency_cm-1": 381}, "structure": {"cell": {"a": 3.577, "c": 19.586}, "sites": [["Na", "3a", 0, 0, 0], ["V", "3b", 0, 0, 0.5], ["S", "6c", 0, 0, 0.2355]], "relaxed_in": "r²SCAN", "starting_structure": "a calculated one from the Materials Project"}, "ground_state": {"method": "r²SCAN", "program": "dft", "energy_above_hull_meV_per_atom": 0, "magnetic_order": "ferromagnetic", "kind_of_order_is_decided_in_this_method": false}, "notes_on_the_results": {"notes": ["In r²SCAN the gap is under 0.3 eV, so the crystal was relaxed again in r²SCAN+U, with a U of 1 eV on V. These results are for that crystal, and the structure that is given is the one from which it began. The new cell is 1.6% larger, with the space group C2/m, and its gap on the k-mesh is 0.68 eV. Any axes, sites and symmetries in these results are that group's.", "Of the 6.02 that the ions add to the mean permittivity, 2.44 comes from the vibration at 263 cm⁻¹ (kinetic energy 49% V and 48% S), 1.38 from that at 265 cm⁻¹ (52% S and 46% V) and 0.82 from that at 207 cm⁻¹ (48% Na, 29% S and 22% V). The lowest vibration that adds 0.1 or more is at 148 cm⁻¹ (80% Na and 16% V), and adds 0.13. The polar vibrations' mean frequency, weighted by what each adds and taken over inverse squares, is 238 cm⁻¹.", "The lowest optical vibration's kinetic energy is 89% Na and 11% S, and the highest one's 56% V and 44% S.", "In r²SCAN+U the crystal relaxed again into space group C2/m. So the given structure's own values may differ.", "The crystal has no gap in r²SCAN, and a separate run found one of 1.37 eV in HSE06.", "Where the gap without exact exchange is narrow or closed, as it is here, HSE06's electronic permittivity can be far off.", "For comparison, the crystal was relaxed again and calculated wholly in PBEsol, with a U of 2.4 eV on V. Against the new cell's, its volume there is 1.7% smaller, and its space group is R-3m. Its gap on the k-mesh is then 0.87 eV. That gives a mean electronic permittivity of 7.59 and a static one of 12.1, with the lowest vibration at 146 cm⁻¹. That relaxation, and any run in PBEsol with phonons or Berry phases, count in this record's times, but not in its values.", "The remaining notes are on the crystal's structure and ground state.", "The magnetic order is undecided, since the lowest states are too close to rank with confidence.", "A distortion to a lower symmetry strains the crystal by up to 1.5%, which is averaged out in the structure that is given."]}, "run_times": {"this_property": ["r²SCAN+U single point, 6 runs (16 atoms, spin-polarised): from 10 s (24 k-points, light settings) to 22 s (48 k-points) on 4 vCPUs (AMD EPYC), summing to 98 s.", "r²SCAN+U single point, 2 runs (spin-polarised): 10 s (8 atoms, 270 k-points) and 28 s (16 atoms, 192 k-points) on 16 vCPUs (AMD EPYC).", "r²SCAN+U search for the lowest filling of the orbitals, 3 runs (16 atoms, 15 k-points, spin-polarised, light settings): 12 s to 3.0 min each on 4 vCPUs (AMD EPYC), summing to 4.1 min.", "r²SCAN+U relaxation, 4 runs (16 atoms, spin-polarised): from 25 s (144 k-points, 2 steps) to 39 s (80 k-points, 4 steps) on 16 vCPUs (AMD EPYC), summing to 2.0 min.", "r²SCAN+U single point with band energies, 3 runs (8 atoms, 270 k-points, spin-polarised): from 10 s (bands at 8 k-points) to 12 s (bands at 39 k-points) on 16 vCPUs (AMD EPYC), summing to 34 s.", "r²SCAN+U finite-difference Γ-point phonons with their ground state (8 atoms, 160 k-points, spin-polarised): 8.4 min on 16 vCPUs (AMD EPYC).", "r²SCAN+U single point with Berry-phase polarisation, 17 runs (8 atoms, 726 k-points, spin-polarised): 20 to 63 s each on 16 vCPUs (AMD EPYC), summing to 12 min.", "HSE06 single point (8 atoms, 60 k-points, spin-polarised): 4.5 min on 16 vCPUs (AMD EPYC).", "HSE06 DFPT permittivity and Born charges with their ground state (8 atoms, 60 k-points, further k-points of its own for the field's response, spin-polarised): 5.2 min on 32 vCPUs (AMD EPYC).", "PBEsol+U single point, 5 runs (spin-polarised): from 8 s (16 atoms, 24 k-points, light settings) to 15 s (16 atoms, 48 k-points) on 4 vCPUs (AMD EPYC), summing to 52 s.", "PBEsol+U single point (16 atoms, 192 k-points, spin-polarised): 16 s on 16 vCPUs (AMD EPYC).", "PBEsol+U search for the lowest filling of the orbitals, 2 runs (16 atoms, 15 k-points, spin-polarised, light settings): 9 to 57 s each on 4 vCPUs (AMD EPYC).", "PBEsol+U relaxation, 2 runs (16 atoms, spin-polarised): 19 s (144 k-points, 2 steps) and 47 s (80 k-points, 10 steps) on 16 vCPUs (AMD EPYC).", "PBEsol+U single point with band energies, 3 runs (4 atoms, 576 k-points, spin-polarised): from 9 s (bands at 30 k-points) to 24 s (bands at 460 k-points) on 4 vCPUs (AMD EPYC), summing to 43 s.", "PBEsol+U DFPT Γ-point phonons, permittivity and Born charges with their ground state (4 atoms, 324 k-points, 400-point k-mesh for the field's response in a reduced basis, 1,344-point k-mesh for the sum of the electric susceptibility, spin-polarised): 1.9 min on 16 vCPUs (AMD EPYC).", "Together these used 12 vCPU-hours."]}}